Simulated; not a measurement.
{"formula": "C16H16Au2Cl4CuN10", "space_group": "C2/m", "property": "electric field gradients and quadrupole couplings", "method": {"name": "r²SCAN+rVV10", "program": "dft", "known_error": "These runs use the DFT code's usual PAW data, as the ground state did."}, "notes": ["The gradients are for atoms at rest. Vzz is the tensor's principal value of largest size. A coupling is the size of eQVzz/h, for the isotope's tabulated quadrupole moment Q (Stone, IAEA, INDC(NDS)-0833, 2021). A site's number counts its element's sites in the structure's order.", "Spin–orbit coupling is left out, which can move the gradients at and beside Au. In our tests it moved some heavy elements' by next to nothing, and Bi's in Bi₂Se₃ by over half.", "The gradients are those of the magnetic state, whose order, uneven filling of the orbitals or slight distortion can give a site a gradient or an asymmetry that the structure's symmetry forbids. Where it makes a site's atoms differ, the largest is given. An NQR line leaves out the hyperfine field of that order, which would split it.", "Our tests had no ²H, and no ¹⁴N in a molecule. Where water or a CH₃, NH₃ or NH₄ group turns, a measured coupling is an average, and can be far smaller.", "The remaining notes are on the crystal's structure and ground state.", "Without a U, the gap in r²SCAN+rVV10 of a compound with moments on an open d shell can be several times too narrow.", "r²SCAN+rVV10 can choose the wrong magnetic order, or give one to a crystal that really has none."], "caution": "Some of these results are doubtful; see the notes after them.", "structure": {"cell": {"a": 18.907, "b": 6.727, "c": 13.49, "beta": 131.52}, "sites": [["Cu", "2a", 0, 0, 0], ["Au", "4i", 0.3, 0, 0.4861], ["C", "4i", 0.0144, 0, 0.6609], ["C", "4i", 0.1128, 0, 0.7243], ["C", "4i", 0.1745, 0, 0.302], ["C", "4i", 0.1989, 0, 0.0325], ["C", "4i", 0.2959, 0, 0.0904], ["C", "4i", 0.4246, 0, 0.668], ["C", "8j", 0.0809, 0.3972, 0.0711], ["N", "4g", 0, 0.2964, 0], ["N", "4i", 0.1036, 0, 0.1939], ["N", "4i", 0.121, 0, 0.9854], ["N", "4i", 0.1919, 0, 0.7769], ["N", "4i", 0.4973, 0, 0.775], ["H", "4i", 0.0309, 0, 0.4465], ["H", "4i", 0.299, 0, 0.0125], ["H", "8j", 0.0011, 0.1319, 0.3092], ["H", "8j", 0.1465, 0.3156, 0.1289], ["H", "8j", 0.1682, 0.3687, 0.8476], ["Cl", "4i", 0.2292, 0, 0.5747], ["Cl", "4i", 0.3746, 0, 0.4038]], "relaxed_in": "r²SCAN+rVV10", "starting_structure": "a measured one from the Crystallography Open Database"}, "values": {"sites": {"Cu": {"Vzz_1e21_V_per_m2": -13.8, "asymmetry": 0.37, "isotope": "63Cu", "quadrupole_coupling_size_MHz": 73.1, "highest_NQR_line_MHz": 37.4}, "Au": {"Vzz_1e21_V_per_m2": -46.1, "asymmetry": 0.36, "Vzz_axis": "towards a neighbouring C", "isotope": "197Au", "quadrupole_coupling_size_MHz": 610, "highest_NQR_line_MHz": 312}, "C1": {"Vzz_1e21_V_per_m2": 2.11, "asymmetry": 0.07}, "C2": {"Vzz_1e21_V_per_m2": -4.47, "asymmetry": 0.02}, "C3": {"Vzz_1e21_V_per_m2": -5.26, "asymmetry": 0.03}, "C4": {"Vzz_1e21_V_per_m2": -4.68, "asymmetry": 0.01}, "C5": {"Vzz_1e21_V_per_m2": 2.23, "asymmetry": 0.13}, "C6": {"Vzz_1e21_V_per_m2": -4.52, "asymmetry": 0.01}, "C7": {"Vzz_1e21_V_per_m2": 3.4, "asymmetry": 0.82}, "N1": {"Vzz_1e21_V_per_m2": -6.21, "asymmetry": 0.45, "isotope": "14N", "quadrupole_coupling_size_MHz": 3.07, "highest_NQR_line_MHz": 2.65}, "N2": {"Vzz_1e21_V_per_m2": -5.44, "asymmetry": 0.05, "isotope": "14N", "quadrupole_coupling_size_MHz": 2.69, "highest_NQR_line_MHz": 2.05}, "N3": {"Vzz_1e21_V_per_m2": -7.18, "asymmetry": 0.01, "isotope": "14N", "quadrupole_coupling_size_MHz": 3.55, "highest_NQR_line_MHz": 2.67}, "N4": {"Vzz_1e21_V_per_m2": -7.95, "asymmetry": 0.02, "isotope": "14N", "quadrupole_coupling_size_MHz": 3.93, "highest_NQR_line_MHz": 2.97}, "N5": {"Vzz_1e21_V_per_m2": -8.63, "asymmetry": 0.11, "isotope": "14N", "quadrupole_coupling_size_MHz": 4.26, "highest_NQR_line_MHz": 3.32}, "H1": {"Vzz_1e21_V_per_m2": 2.7, "asymmetry": 0.05, "isotope": "2H", "quadrupole_coupling_size_MHz": 0.186, "highest_NQR_line_MHz": 0.142}, "H2": {"Vzz_1e21_V_per_m2": 2.62, "asymmetry": 0.02, "isotope": "2H", "quadrupole_coupling_size_MHz": 0.181, "highest_NQR_line_MHz": 0.137}, "H3": {"Vzz_1e21_V_per_m2": 2.62, "asymmetry": 0.05, "isotope": "2H", "quadrupole_coupling_size_MHz": 0.181, "highest_NQR_line_MHz": 0.138}, "H4": {"Vzz_1e21_V_per_m2": 2.69, "asymmetry": 0.07, "isotope": "2H", "quadrupole_coupling_size_MHz": 0.186, "highest_NQR_line_MHz": 0.142}, "H5": {"Vzz_1e21_V_per_m2": 2.69, "asymmetry": 0.03, "isotope": "2H", "quadrupole_coupling_size_MHz": 0.186, "highest_NQR_line_MHz": 0.141}, "Cl1": {"Vzz_1e21_V_per_m2": 29.8, "asymmetry": 0.19, "isotope": "35Cl", "quadrupole_coupling_size_MHz": 58.8, "highest_NQR_line_MHz": 29.6}, "Cl2": {"Vzz_1e21_V_per_m2": 32.3, "asymmetry": 0.11, "isotope": "35Cl", "quadrupole_coupling_size_MHz": 63.7, "highest_NQR_line_MHz": 31.9}}}, "ground_state": {"method": "r²SCAN+rVV10", "program": "dft", "energy_above_hull_meV_per_atom": 392, "magnetic_order": "antiferromagnetic"}, "notes_on_the_results": {"notes": ["By Löwdin's projections in the DFT code, Au's d orbitals hold 9.15 electrons, and dxy + dx²−y² − (dxz + dyz)/2 − dz² is +0.39, with z along the axis of Vzz. These counts move charge from anions to cations, so they compare only between sites with like neighbours, and to about 0.03 electron. A positive imbalance makes Vzz more positive, but uneven p orbitals, which aren't counted, often outweigh it.", "The gradient at Au is less sure than the known error says. Those of linear gold(I) were 11 to 38% too small, and those of square-planar gold(III) up to 1.9 mm/s off, most of all where the measured one is near zero.", "Where the asymmetry is near 1, Vzz's sign and axis say little."]}, "run_times": {"this_property": ["r²SCAN+rVV10 single point with electric field gradients (98 atoms, 36 k-points, spin-polarised): 64 s on 16 vCPUs (Intel Xeon).", "r²SCAN+rVV10 single point (98 atoms, 36 k-points, spin-polarised): 4.4 min on 16 vCPUs (AMD EPYC).", "Together these used 88 vCPU-minutes."]}}